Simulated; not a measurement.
{"step": "Ta((CH3)3CN)(N(CH3)2)* → Ta((CH3)3CN)* + N(CH3)2*", "face": "Al₃Ta(110)", "about": "Part of a network of reactions for the thermal atomic layer deposition of Al3Ta on itself. The slab was cut from the crystal at rev-vdW-DF2's lattice (a = 3.846, c = 8.550 Å), and is 8.1 Å thick, with its lowest 57% of atoms held and Al outermost. In rev-vdW-DF2 it had the lowest surface energy of 23 endings of 9 low-index faces that aren't polar, each in its smallest cell, at chemical potentials midway between those of the film's equilibria with its two neighbouring solids. In rev-vdW-DF2's tests of this slab with Cl, CO and an adatom, a finer k-mesh than the energies' moved an energy of adsorption by up to 0.01 eV (0.7%), a wider cell (where the site was the same) by 0.01 eV (0.6%), and more held layers by 0.04 eV (2.3%), where the percentages are of those energies' mean size.", "method": "Plane-wave PAW DFT in our DFT code. rev-vdW-DF2 made the structures and vibrations, from starts that learned potentials proposed, and r²SCAN+rVV10, optB88-vdW and RPBE are single points on those structures. optB88-vdW is close kin to rev-vdW-DF2, so their agreement shows little, and RPBE has no dispersion, so it binds large fragments too weakly. A star marks what is adsorbed. Each fragment is alone in its cell on a clean face, where a film that grows is crowded and rough. Energies are electronic, with no zero-point energy unless they say so. The slab is Al66Ta18, with its lowest 48 atoms held, in a cell of 1.40 nm² by 27.5 Å, with a dipole correction. Its k-mesh is 2×2 shifted for structures and 3×3 for energies, which are extrapolated from a Gaussian smearing of 0.2 eV. Each energy had a search for lower electronic states. rev-vdW-DF2's also tested for a magnet, and the other methods have spin only where it found one. Wavenumbers are with the slab held still, so by the reduced mass the stretch of a bond to one of its atoms is too low, by up to about half where that atom is much the lighter. Reactants and products are each at their lowest found, and apart, from runs that aren't among those timed here. Atoms count as bonded within 1.22 times the sum of their covalent radii plus 0.1 Å, and hollows of different stacking aren't told apart.", "search": "The learned potential PET-MAD began 18 scans and 40 guesses with the bonds half made, and refined the lowest, which it also tried at 24 other places. Another learned potential climbed from 32 copies of the lowest tops. DFT tried 4 of the lowest paths, and a lower one may exist. Moves between sites and conformers are taken to be faster than the step. One calculator jumped between all these structures, which is the likely cause of any warning on its trajectory's energy.", "known_errors": ["Against 15 barriers of small molecules on Ru, Rh, Ir and NiAl, derived from measurements (three are those of functionals that match molecular beams, one of them RPBE), the mean absolute error was 0.41 eV (46% of the mean size) in rev-vdW-DF2, 0.50 (55%) in r²SCAN+rVV10, 0.35 (39%) in optB88-vdW and 0.16 (18%) in RPBE. On average rev-vdW-DF2 put the 7 from the gas 0.56 eV (77%) too low, the 5 splittings on the surface 0.29 eV (31%) too low and the 3 recombinations 0.28 eV (22%) too high. In rev-vdW-DF2, 29 differences between them of over 0.2 eV (0.87 on average) were 58% off, and 86% had the right sign. So rev-vdW-DF2 missed our pass mark (0.2 eV and 25%, with differences under 50% off and 85% right in sign). RPBE met it. Trends between faces are barely tested. No measured case had a halogen, a precursor or a large ligand, or was on Mo or a silicide.", "In all 26 whole reactions that were checked against tabulated enthalpies (of metal halides, carbonyls and RuO₄), all four methods put the way from the gaseous precursor to the film too far uphill, by a mean 1.6 to 1.9 eV a molecule (47% to 57% of the mean size). Their spread doesn't show this error, and how it's shared among the steps is unknown.", "A random 162 steps were searched again on PET-MAD alone, about three times as hard and from another seed. In rev-vdW-DF2 its top was over 0.1 eV lower (about 14% of a typical barrier) in 24, and that much higher in 11. Only 10 of the lower ones were converged saddles that lead to the products, and those were at most 0.5 eV lower.", "As a test of the program alone, VASP made r²SCAN+rVV10 single points on the same structures for 1099 steps of smaller fragments without spin. Its barriers differed from our DFT code's by a mean 0.004 eV (0.6% of their mean size), and by at most 0.03."], "outcome": "The top is a saddle that was converged on DFT's forces, with a negative curvature along its mode. DFT relaxations from its two sides gave the structures before and after it. Those could stop at 0.05 eV/Å, so either may be a shelf and no true minimum. The Ta–C distance is already 2.83 Å in the minimum before this saddle, which is past what counts as a bond. DFT also followed that first stretch, and its top lies 0.24 eV lower in rev-vdW-DF2, though that is no converged saddle.", "top_above_the_reactants_eV": {"rev-vdW-DF2": 1.13, "r²SCAN+rVV10": 1.3, "optB88-vdW": 1.1, "RPBE": 1.13, "range": "0.20 eV, 17% of their mean size (0.20 eV without RPBE)"}, "reaction_energy_eV": {"rev-vdW-DF2": 0.66, "r²SCAN+rVV10": 0.82, "optB88-vdW": 0.66, "RPBE": 0.55, "range": "0.27 eV, 40% of their mean size (0.16 eV without RPBE)", "signs": "agree"}, "rates": {"about": "By transition-state theory, at kT/h over the highest in free energy of the top and the two sides, with no tunnelling, diffusion or count of equivalent paths. Where two fragments meet, a constant is per site, and is to be multiplied by both coverages. The adsorbate's atoms vibrate harmonically on a rigid slab, with imaginary modes and those under 50 cm⁻¹ raised to that, which understates the entropy of what is loosely bound.", "°C": [200, 300, 400], "forward": {"rev-vdW-DF2_zero_point_change_to_the_top_eV": -0.07, "rev-vdW-DF2_prefactor_over_the_top_at_300_°C_per_s": "3.8e+12", "log10_rate_constant_per_s": {"rev-vdW-DF2": [1.3, 3.3, 4.7], "r²SCAN+rVV10": [-0.5, 1.8, 3.4], "optB88-vdW": [1.5, 3.5, 4.8], "RPBE": [1.2, 3.2, 4.7], "range": [2.0, 1.7, 1.4], "range_without_RPBE": [2.0, 1.7, 1.4]}}, "backward": {"rev-vdW-DF2_zero_point_change_to_the_top_eV": -0.08, "rev-vdW-DF2_prefactor_over_the_top_at_300_°C_per_s": "5.5e+12", "log10_rate_constant_per_s": {"rev-vdW-DF2": [8.6, 9.3, 9.9], "r²SCAN+rVV10": [8.5, 9.2, 9.8], "optB88-vdW": [8.8, 9.5, 10.0], "RPBE": [7.4, 8.4, 9.0], "range": [1.4, 1.1, 1.0], "range_without_RPBE": [0.3, 0.3, 0.2]}}}, "in_rev-vdW-DF2": {"apart": {"Ta((CH3)3CN)(N(CH3)2)*": "Ta to 4 Al and 1 Ta; N to 1 Al (×2)", "Ta((CH3)3CN)*": "Ta to 5 Al and 1 Ta; N to 1 Al", "N(CH3)2*": "N to 2 Al"}, "along_the_path": {"before": {"eV_against_the_top_on_the_structures_mesh": -0.24, "parting_Ta1–C21_Å": 2.83, "bonded": "Ta to 4 Al and 1 Ta; N to 1 Al; N to 2 Al"}, "top": {"eV_against_the_top_on_the_structures_mesh": 0.0, "parting_Ta1–C21_Å": 3.24, "bonded": "Ta to 4 Al and 1 Ta; N to 1 Al (×2)"}, "after": {"eV_against_the_top_on_the_structures_mesh": -0.08, "parting_Ta1–C21_Å": 3.38, "bonded": "Ta to 5 Al and 1 Ta; N to 1 Al (×2)"}}, "at_the_top": {"bonds_to_the_slab_Å": {"Ta1–Ta(s)": [2.62], "Ta1–Al(s)": [2.8, 2.8, 2.81, 2.84], "N15–Al(s)": [1.94], "N20–Al(s)": [1.89]}, "own_bonds_Å": {"C2–C6": 1.54, "C6–C7": 1.54, "C6–C11": 1.54, "Ta1–N15": 1.94, "C6–N15": 1.47, "C16–N20": 1.46, "N20–C21": 1.42, "Ta1–H22": 2.22, "C21–H22": 1.16}, "bader_charge_e": -1.53, "bader_charges_e": {"Ta1": 0.46, "C2": 0.01, "C6": 0.38, "C7": 0.02, "C11": 0.01, "N15": -1.49, "C16": 0.33, "N20": -1.39, "C21": 0.37}, "work_function_eV": {"clean": 4.01, "with_it": 3.65}, "d_band_centre_of_the_bonded_atoms_when_clean_eV": 0.47, "largest_move_of_a_slab_atom_Å": 0.26, "wavenumbers_cm-1": "139i 42 46 65 83 97 104 113 147 157 159 203 231 237 243 260 270 280 289 297 348 381 480 484 491 580 776 887 894 923 927 991 1001 1002 1012 1047 1093 1154 1165 1192 1196 1218 1297 1330 1337 1363 1368 1399 1412 1415 1417 1425 1427 1437 1443 1445 1453 2280 2851 2893 2899 2901 2919 2925 2972 2986 2987 2991 2993 2996 3003 3008", "structure_Å": "Ta1 0.00 0.00 1.27; C2 -1.15 0.87 4.37; H3 -1.29 -0.21 4.22; H4 -1.54 1.12 5.37; H5 -0.06 1.08 4.37; C6 -1.85 1.67 3.26; C7 -3.36 1.36 3.31; H8 -3.90 1.99 2.58; H9 -3.55 0.31 3.06; H10 -3.77 1.58 4.31; C11 -1.62 3.17 3.47; H12 -2.13 3.75 2.69; H13 -2.00 3.49 4.45; H14 -0.54 3.40 3.42; N15 -1.30 1.26 1.96; C16 2.95 3.08 2.77; H17 1.90 3.11 3.10; H18 3.59 3.06 3.67; H19 3.15 4.01 2.22; N20 3.22 1.93 1.91; C21 2.90 0.69 2.54; H22 1.75 0.50 2.54; H23 3.35 -0.16 2.03; H24 3.15 0.66 3.61; Ta(s) -0.13 0.01 -1.34; Al(s) 1.29 -2.30 0.23; Al(s) -1.55 2.08 0.22; Al(s) -1.43 -2.15 0.16; Al(s) 1.30 2.15 0.04; Al(s) 3.99 2.07 0.19"}}, "run_times": ["a search for a fragment's poses with the learned potential PET-MAD (108 atoms): 1,000 s on 16 vCPUs (AMD EPYC).", "a search for a step's saddles with the learned potential PET-MAD (108 atoms): 1,350 s on 16 vCPUs (AMD EPYC).", "rev-vdW-DF2 search for a saddle and its ends in our DFT code, with the learned potential PET-MAD choosing the steps, 3 runs (108 atoms): 340 to 919 s each on 16 vCPUs (AMD EPYC).", "rev-vdW-DF2 relaxation of a slab in our DFT code (84 atoms): 35 s on 16 vCPUs (AMD EPYC).", "rev-vdW-DF2 single point on a slab in our DFT code, with a search for lower electronic states, 3 runs (84 to 108 atoms): 17 to 779 s each on 16 vCPUs (AMD EPYC, Intel Xeon).", "r²SCAN+rVV10 single point on a slab in our DFT code, with a search for lower electronic states, 2 runs (84 to 108 atoms): 101 to 238 s each on 16 vCPUs (AMD EPYC).", "optB88-vdW single point on a slab in our DFT code, with a search for lower electronic states, 2 runs (84 to 108 atoms): 38 to 55 s each on 16 vCPUs (AMD EPYC).", "RPBE single point on a slab in our DFT code, with a search for lower electronic states, 2 runs (84 to 108 atoms): 43 to 55 s each on 16 vCPUs (AMD EPYC).", "searches for saddles and their ends with a learned potential, and not DFT (108 atoms): 25 s on one shared H100.", "rev-vdW-DF2 force constants of an adsorbate by finite differences in our DFT code, 4 runs (108 atoms): 616 to 738 s each on 16 vCPUs (AMD EPYC)."]}